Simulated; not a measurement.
{"formula": "Pd3PtIn4", "space_group": "R3", "property": "orbital make-up of the electronic states", "method": {"name": "r²SCAN, with Löwdin's projections of the states", "program": "our DFT code", "known_error": "In our tests on 61 crystals, our DFT code and VASP agreed within 0.05 eV on a centre and 1 point on a share nine times in ten, but another choice of orbitals often changes a share by 10 to 60% of itself, and typically moves a centre by 0.1 eV, or by 0.3 for an early metal's d and 0.7 for a metal's p."}, "notes": ["Our DFT code projects the states on free atoms' orbitals, made orthogonal by Löwdin's method, and our own script averages over energy, so counts and shares are approximate.", "A shell's centre is the mean energy of the middle 80% of its filled states, over all its element's atoms, and its marks are the means around their 10% and 90% points. Its count includes its share of the bonds, so a formally empty shell has one too.", "Energies are from the Fermi level, and states are counted down to −12 eV, or −17 for In 5s and In 5p. A shell may have gaps between its marks, so its centre is a mean and needn't be a level. Weight in a distant band can pull a mark far out, and the centre too.", "Densities of states are of both spins, and are converged to about 5%, except beside narrow peaks and in dips. Those at the Fermi level are averaged over about 0.1 eV, so beside a steep edge they take in its tail.", "The rest of the states lies in shells that aren't named, such as most elements' outer s, or in no orbital, as between the atoms. Most metals' empty p shells aren't projected on, so their neighbours' counts and shares take in part of that weight.", "These states are calculated without spin–orbit coupling, which would split In 5p and Pt 5d."], "values": {"filled_shells": {"Pd 4d": {"electrons_per_atom": 9.4, "centre_eV": -3.05, "lower_mark_eV": -4.6, "upper_mark_eV": -1.8}, "Pt 5d": {"electrons_per_atom": 9.1, "centre_eV": -3.23, "lower_mark_eV": -4.9, "upper_mark_eV": -1.7}, "In 5s": {"electrons_per_atom": 1.0, "centre_eV": -6.13, "lower_mark_eV": -8.9, "upper_mark_eV": -1.3}, "In 5p": {"electrons_per_atom": 2.0, "centre_eV": -3.71, "lower_mark_eV": -7.6, "upper_mark_eV": -0.6}}, "states_at_the_fermi_level_per_eV_per_atom": 0.3, "mean_states_per_eV_per_atom_in_ranges_from_the_fermi_level": {"−1.5 to 0 eV": 0.42, "−0.3 to 0 eV": 0.4, "0 to 0.3 eV": 0.22, "0 to 1.5 eV": 0.23}, "shares_at_the_fermi_level_percent": {"In 5p": 46, "Pd 4d": 21, "In 5s": 14, "Pt 5d": 10, "the rest": 9}, "states_at_the_fermi_level_per_eV_per_atom_of_its_element": {"Pd 4d": 0.17, "Pt 5d": 0.24, "In 5s": 0.086, "In 5p": 0.28}}, "structure": {"cell": {"a": 7.416, "c": 9.015}, "sites": [["Pd", "9b", 0.029, 0.7668, 0], ["Pt", "3a", 0, 0, 0.5303], ["In", "3a", 0, 0, 0.225], ["In", "9b", 0.1053, 0.3945, 0.4337]], "relaxed_in": "r²SCAN", "starting_structure": "a calculated one from the Open Quantum Materials Database"}, "ground_state": {"method": "r²SCAN", "program": "our DFT code", "energy_above_hull_meV_per_atom": 25, "magnetic_order": "none"}, "notes_on_the_results": {"notes": ["Within 1.5 eV of the Fermi level the density of states, per eV and atom and averaged over about 0.1 eV, is highest (0.56) at −1.30 eV. Within 1.5 eV of the Fermi level it is lowest (0.13) at +0.50 eV."]}, "run_times": {"this_property": ["Our DFT code, r²SCAN single point with density of states (8 atoms, 7×7×7 k-mesh, 13×13×13 k-mesh for the density of states): 34 s on 16 vCPUs (AMD EPYC)."]}}